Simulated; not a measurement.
{"formula": "Ba2CaWO6", "space_group": "C2/m", "property": "Bader charges", "method": {"name": "r²SCAN, with Bader's analysis of the density", "program": "our DFT code", "known_error": "In our tests on over 100 crystals, our DFT code's and VASP's mean charges of an element differed by 0.01 e in the median, and by about 0.3 e at most, in perchlorates, where our DFT code's match a calculation with all the electrons."}, "notes": ["A Bader charge is not an oxidation state: in a salt it's usually smaller, and in an alloy it also counts how the atoms share the space.", "Our own script averages the atoms' charges, and gives any maximum of the density on a bond between two like atoms of a non-metal or metalloid to those atoms.", "The values leave out spin–orbit coupling.", "The remaining notes are on the crystal's structure and ground state.", "In a wide-gap oxide of Ti, V, Nb, Ta, Mo or W, the gap in r²SCAN is typically 0 to 15% below the measured edge of absorption, by our tests."], "values": {"mean_charges_e": {"Ba": 1.6, "Ca": 1.57, "W": 3.13, "O": -1.32}, "mean_basin_volumes_Å3": {"Ba": 22.9, "Ca": 10.9, "W": 8.4, "O": 13.9}}, "structure": {"cell": {"a": 10.282, "b": 5.933, "c": 5.962, "beta": 125.35}, "sites": [["Ba", "4i", 0.2498, 0, 0.7487], ["Ca", "2a", 0, 0, 0], ["W", "2d", 0, 0.5, 0.5], ["O", "4i", 0.272, 0, 0.2342], ["O", "8j", 0.0195, 0.2708, 0.2922]], "relaxed_in": "r²SCAN", "starting_structure": "a calculated one from the Materials Project"}, "ground_state": {"method": "r²SCAN", "program": "our DFT code", "energy_above_hull_meV_per_atom": 0, "magnetic_order": "none"}, "run_times": {"this_property": ["Our DFT code, r²SCAN single point with Bader charges (10 atoms, 280 k-points): 10 s on 4 vCPUs (AMD EPYC)."]}}